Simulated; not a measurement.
{"formula": "Ba4CaZr5O15", "space_group": "I-42m", "property": "orbital make-up of the electronic states", "method": {"name": "r²SCAN, with Löwdin's projections of the states", "program": "our DFT code", "known_error": "In our tests on 61 crystals, our DFT code and VASP agreed within 0.05 eV on a centre and 1 point on a share nine times in ten, but another choice of orbitals often changes a share by 10 to 60% of itself, and typically moves a centre by 0.1 eV, or by 0.3 for an early metal's d and 0.7 for a metal's p."}, "notes": ["Our DFT code projects the states on free atoms' orbitals, made orthogonal by Löwdin's method, and our own script averages over energy, so counts and shares are approximate.", "A shell's centre is the mean energy of the middle 80% of its filled states, over all its element's atoms, and its marks are the means around their 10% and 90% points. Its count includes its share of the bonds, so a formally empty shell has one too.", "What a shell has below the lowest energy that is counted, as in the 2s bands of N, O and F, is left out, so its count can be short.", "Energies are from the valence-band top, and states are counted down to −12 eV, or −17 for Ba 5p. A shell may have gaps between its marks, so its centre is a mean and needn't be a level. Weight in a distant band can pull a mark far out, and the centre too.", "The shares of the highest filled and the lowest empty state are means over any states that are degenerate with them. Those within 0.3 eV can differ, since a flatter band nearby can outweigh that state.", "The rest of the states lies in shells that aren't named, such as most elements' outer s, or in no orbital, as between the atoms. Most metals' empty p shells aren't projected on, so their neighbours' counts and shares take in part of that weight.", "The empty d shells of Ba and Ca are projected on for the shares, and not for the counts.", "The d shells of Ba and Ca are wide enough to take in part of the neighbours' states, so their weight in the filled states can be too high.", "These states are calculated without spin–orbit coupling, which would split Ba 5p.", "The remaining notes are on the crystal's structure and ground state.", "The gap in r²SCAN is typically 20 to 30% too narrow, by our tests."], "caution": "The crystal's structure or ground state is in some doubt; see the notes after the results.", "structure": {"cell": {"a": 5.881, "c": 42.026}, "sites": [["Ba", "2a", 0, 0, 0], ["Ba", "2b", 0, 0, 0.5], ["Ba", "4e", 0, 0, 0.0999], ["Ba", "4e", 0, 0, 0.2011], ["Ba", "4e", 0, 0, 0.3988], ["Ca", "4e", 0, 0, 0.3002], ["Zr", "4d", 0, 0.5, 0.25], ["Zr", "8h", 0, 0.5, 0.0504], ["Zr", "8h", 0, 0.5, 0.1514], ["O", "4c", 0, 0.5, 0], ["O", "8h", 0, 0.5, 0.1009], ["O", "8h", 0, 0.5, 0.2007], ["O", "8i", 0.1954, 0.1954, 0.2541], ["O", "8i", 0.2051, 0.2051, 0.654], ["O", "8i", 0.2117, 0.2117, 0.85], ["O", "8i", 0.2298, 0.2298, 0.0504], ["O", "8i", 0.2299, 0.2299, 0.4497]], "relaxed_in": "r²SCAN", "starting_structure": "a calculated one from the Materials Project"}, "values": {"filled_shells": {"Ba 5p": {"electrons_per_atom": 5.9, "centre_eV": -10.43, "lower_mark_eV": -10.7, "upper_mark_eV": -9.3}, "Zr 4d": {"electrons_per_atom": 1.8, "centre_eV": -2.7, "lower_mark_eV": -3.9, "upper_mark_eV": -1.5}, "O 2p": {"electrons_per_atom": 5.1, "centre_eV": -1.65, "lower_mark_eV": -3.3, "upper_mark_eV": -0.4}}, "shares_within_0.3_eV_of_the_valence_band_top_percent": {"O 2p": 96, "Ba 5d": 2, "the rest": 2}, "shares_within_0.3_eV_of_the_conduction_band_bottom_percent": {"Zr 4d": 86, "Ba 5d": 9, "O 2p": 3, "Ca 3d": 1, "the rest": 1}, "shares_of_the_highest_filled_state_percent": {"O 2p": 96, "Ba 5d": 2, "Ca 3d": 1, "the rest": 1}, "shares_of_the_lowest_empty_state_percent": {"Zr 4d": 85, "Ba 5d": 12, "O 2p": 2, "Ca 3d": 1, "the rest": 1}}, "ground_state": {"method": "r²SCAN", "program": "our DFT code", "energy_above_hull_meV_per_atom": 29, "magnetic_order": "none"}, "notes_on_the_results": {"notes": ["The highest energy at which Ba 5p holds most of the states is −10.03 eV, and the next band begins 6.10 eV above that.", "The remaining notes are on the crystal's structure and ground state.", "Learned potentials relaxed some other structures of this formula and put them higher, and DFT didn't calculate them, so one may still be lower."]}, "run_times": {"this_property": ["Our DFT code, r²SCAN single point with density of states, 2 runs (50 atoms, 5×5×5 k-mesh, 10×10×10 k-mesh for the density of states): 9.3 to 9.4 min each on 16 vCPUs (AMD EPYC).", "Of these, the runs added for the analysis of the shells (methods run: r²SCAN) used 2.5 vCPU-hours.", "Of these, the runs added for the analysis of the band edges (methods run: r²SCAN) used 2.5 vCPU-hours.", "A calculation may also rest on runs that weren't added for it."]}}